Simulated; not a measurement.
{"formula": "Sc6NiBi2", "space_group": "P-62m", "property": "orbital make-up of the electronic states", "method": {"name": "r²SCAN, with Löwdin's projections of the states", "program": "our DFT code", "known_error": "In our tests on 61 crystals, our DFT code and VASP agreed within 0.05 eV on a centre and 1 point on a share nine times in ten, but another choice of orbitals often changes a share by 10 to 60% of itself, and typically moves a centre by 0.1 eV, or by 0.3 for an early metal's d and 0.7 for a metal's p."}, "notes": ["Our DFT code projects the states on free atoms' orbitals, made orthogonal by Löwdin's method, and our own script averages over energy, so counts and shares are approximate.", "A shell's centre is the mean energy of the middle 80% of its filled states, over all its element's atoms, and its marks are the means around their 10% and 90% points. Its count includes its share of the bonds, so a formally empty shell has one too.", "Energies are from the Fermi level, and states are counted down to −12 eV, or −17 for Sc 3d, Bi 6s and Bi 6p. A shell may have gaps between its marks, so its centre is a mean and needn't be a level. Weight in a distant band can pull a mark far out, and the centre too.", "Densities of states are of both spins, and are converged to about 5%, except beside narrow peaks and in dips. Those at the Fermi level are averaged over about 0.1 eV, so beside a steep edge they take in its tail.", "The rest of the states lies in shells that aren't named, such as most elements' outer s, or in no orbital, as between the atoms. Most metals' empty p shells aren't projected on, so their neighbours' counts and shares take in part of that weight.", "The d shell of Sc is wide enough to take in part of the neighbours' states, so its weight in the filled states and at the Fermi level can be too high.", "These states are calculated without spin–orbit coupling, which would split Bi 6p.", "The remaining notes are on the crystal's structure and ground state.", "r²SCAN can give a metal moments that are too large, or that the real one lacks, and can choose the wrong order."], "structure": {"cell": {"a": 7.802, "c": 3.904}, "sites": [["Sc", "3f", 0.3909, 0, 0], ["Sc", "3g", 0.7684, 0, 0.5], ["Ni", "1a", 0, 0, 0], ["Bi", "2d", "1/3", "2/3", 0.5]], "relaxed_in": "r²SCAN", "starting_structure": "a calculated one from the Open Quantum Materials Database"}, "values": {"filled_shells": {"Sc 3d": {"electrons_per_atom": 1.9, "centre_eV": -1.55, "lower_mark_eV": -3.9, "upper_mark_eV": -0.3}, "Ni 3d": {"electrons_per_atom": 8.8, "centre_eV": -2.23, "lower_mark_eV": -2.6, "upper_mark_eV": -1.6}, "Bi 6s": {"electrons_per_atom": 1.7, "centre_eV": -11.68, "lower_mark_eV": -12.1, "upper_mark_eV": -9.8}, "Bi 6p": {"electrons_per_atom": 4.0, "centre_eV": -3.32, "lower_mark_eV": -4.8, "upper_mark_eV": -1.5}}, "states_at_the_fermi_level_per_eV_per_atom": 0.65, "mean_states_per_eV_per_atom_in_ranges_from_the_fermi_level": {"−1.5 to 0 eV": 0.74, "−0.3 to 0 eV": 0.56, "0 to 0.3 eV": 0.99, "0 to 1.5 eV": 1.09}, "shares_at_the_fermi_level_percent": {"Sc 3d": 83, "Ni 3d": 4, "Bi 6p": 2, "the rest": 11}, "states_at_the_fermi_level_per_eV_per_atom_of_its_element": {"Sc 3d": 0.81, "Ni 3d": 0.26, "Bi 6s": 0.008, "Bi 6p": 0.054}}, "ground_state": {"method": "r²SCAN", "program": "our DFT code", "energy_above_hull_meV_per_atom": 9, "magnetic_order": "ferromagnetic"}, "notes_on_the_results": {"notes": ["Within 1.5 eV of the Fermi level the density of states, per eV and atom and averaged over about 0.1 eV, is highest (1.38) at the upper end of that range. Within 1.5 eV of the Fermi level it is lowest (0.51) at −0.25 eV."]}, "run_times": {"this_property": ["Our DFT code, r²SCAN single point with density of states (9 atoms, 324 k-points, 1,700-point k-mesh for the density of states, spin-polarised): 58 s on 16 vCPUs (AMD EPYC)."]}}